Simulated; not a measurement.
{"formula": "Ba2InTaO6", "space_group": "Fm-3m", "property": "orbital make-up of the electronic states", "method": {"name": "r²SCAN, with Löwdin's projections of the states", "program": "our DFT code", "known_error": "In our tests on 61 crystals, our DFT code and VASP agreed within 0.05 eV on a centre and 1 point on a share nine times in ten, but another choice of orbitals often changes a share by 10 to 60% of itself, and typically moves a centre by 0.1 eV, or by 0.3 for an early metal's d and 0.7 for a metal's p."}, "notes": ["Our DFT code projects the states on free atoms' orbitals, made orthogonal by Löwdin's method, and our own script averages over energy, so counts and shares are approximate.", "A shell's centre is the mean energy of the middle 80% of its filled states, over all its element's atoms, and its marks are the means around their 10% and 90% points. Its count includes its share of the bonds, so a formally empty shell has one too.", "What a shell has below the lowest energy that is counted, as in the 2s bands of N, O and F, is left out, so its count can be short.", "Energies are from the valence-band top, and states are counted down to −12 eV, or −17 for Ba 5p and In 5s. A shell may have gaps between its marks, so its centre is a mean and needn't be a level. Weight in a distant band can pull a mark far out, and the centre too.", "The shares of the highest filled and the lowest empty state are means over any states that are degenerate with them. Those within 0.3 eV can differ, since a flatter band nearby can outweigh that state.", "The rest of the states lies in shells that aren't named, such as most elements' outer s, or in no orbital, as between the atoms. Most metals' empty p shells aren't projected on, so their neighbours' counts and shares take in part of that weight.", "The empty d shell of Ba is projected on for the shares, and not for the counts.", "The d shell of Ba is wide enough to take in part of the neighbours' states, so its weight in the filled states can be too high.", "These states are calculated without spin–orbit coupling, which would split Ba 5p, In 5p and Ta 5d.", "The remaining notes are on the crystal's structure and ground state.", "In a wide-gap oxide of Ti, V, Nb, Ta, Mo or W, the gap in r²SCAN is typically 0 to 15% below the measured edge of absorption, by our tests."], "values": {"filled_shells": {"Ba 5p": {"electrons_per_atom": 5.9, "centre_eV": -10.43, "lower_mark_eV": -10.7, "upper_mark_eV": -9.4}, "In 5s": {"electrons_per_atom": 0.5, "centre_eV": -5.34, "lower_mark_eV": -5.7, "upper_mark_eV": -3.5}, "In 5p": {"electrons_per_atom": 0.8, "centre_eV": -3.37, "lower_mark_eV": -6.8, "upper_mark_eV": -1.2}, "Ta 5d": {"electrons_per_atom": 2.4, "centre_eV": -3.18, "lower_mark_eV": -5.0, "upper_mark_eV": -2.4}, "O 2p": {"electrons_per_atom": 5.1, "centre_eV": -1.72, "lower_mark_eV": -4.1, "upper_mark_eV": -0.4}}, "shares_within_0.3_eV_of_the_valence_band_top_percent": {"O 2p": 96, "Ba 5d": 1, "the rest": 2}, "shares_within_0.3_eV_of_the_conduction_band_bottom_percent": {"Ta 5d": 63, "O 2p": 16, "Ba 5d": 12, "In 5p": 2, "the rest": 5}, "shares_of_the_highest_filled_state_percent": {"O 2p": 99, "the rest": 1}, "shares_of_the_lowest_empty_state_percent": {"Ta 5d": 71, "Ba 5d": 15, "O 2p": 9, "the rest": 5}}, "structure": {"cell": {"a": 8.305}, "sites": [["Ba", "8c", 0.25, 0.25, 0.25], ["In", "4a", 0, 0, 0], ["Ta", "4b", 0.5, 0.5, 0.5], ["O", "24e", 0.2604, 0, 0]], "relaxed_in": "r²SCAN", "starting_structure": "a calculated one from the Materials Project"}, "ground_state": {"method": "r²SCAN", "program": "our DFT code", "energy_above_hull_meV_per_atom": 0, "magnetic_order": "none"}, "notes_on_the_results": {"notes": ["The highest energy at which Ba 5p holds most of the states is −10.18 eV, and the next band begins 4.20 eV above that."]}, "run_times": {"this_property": ["Our DFT code, r²SCAN single point with density of states, 2 runs (10 atoms, 6×6×6 k-mesh, 12×12×12 k-mesh for the density of states): 4 to 6 s each on 16 vCPUs (AMD EPYC).", "Of these, the runs added for the analysis of the shells used 64 vCPU-seconds.", "Of these, the runs added for the analysis of the band edges used 96 vCPU-seconds."]}}